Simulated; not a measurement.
{"formula": "KNa2H3", "space_group": "P-3m1", "property": "band gap", "method": {"name": "HSE06, without phonons or spin–orbit coupling, but for the values that name the coupling", "program": "dft", "known_error": "In our tests on crystals other than halides to which it gave 4 to 6 eV, HSE06 missed 14 measured band gaps by 0.4 eV on average, nearly always too narrow, and 28 edges of absorption by as much, either way."}, "notes": ["HSE06's band edges were sought on its k-mesh, at points where the ground state's bands lie at or near their edges, and where its own levels pointed to a narrower gap. So a place that symmetry doesn't fix is usually taken from those bands, and is only rough.", "Coordinates of k are in the reciprocal axes of the conventional cell."], "values": {"band_gap_eV": 4.54, "gap_type": "indirect", "valence_top_at": "near k = (0.18, 0.33, 0.23)", "conduction_bottom_at": "A", "least_direct_gap_eV": 4.57, "least_direct_gap_at": "L", "band_gap_with_spin_orbit_eV": 4.54}, "structure": {"cell": {"a": 3.578, "c": 8.91}, "sites": [["K", "1a", 0, 0, 0], ["Na", "2d", "1/3", "2/3", 0.3474], ["H", "1b", 0, 0, 0.5], ["H", "2d", "1/3", "2/3", 0.805]], "relaxed_in": "r²SCAN", "starting_structure": "a calculated one from the Open Quantum Materials Database"}, "ground_state": {"method": "r²SCAN", "program": "dft", "energy_above_hull_meV_per_atom": 31, "band_gap_eV": 3.98, "magnetic_order": "none"}, "notes_on_the_results": {"notes": ["Spin–orbit coupling doesn't change the gap in r²SCAN on this structure, and so is taken not to change HSE06's."]}, "run_times": {"this_property": ["HSE06 single point with band energies (6 atoms, 81 k-points, bands at 5 k-points): 4 s on 16 vCPUs (AMD EPYC).", "r²SCAN+SOC single point with band energies (6 atoms, 144 k-points, with a search for the band edges over many further k-points): 8 s on 16 vCPUs (Intel Xeon).", "Together these used 3.2 vCPU-minutes.", "Of these, the runs added for a study of the band edges with spin–orbit coupling (methods run: r²SCAN+SOC) used 2.1 vCPU-minutes.", "A calculation may also rest on runs that weren't added for it."]}}